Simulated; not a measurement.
{"formula": "LaAgGa3", "space_group": "I4mm", "property": "relaxed structure and formation energy", "method": {"name": "r²SCAN", "program": "dft", "known_error": "On alloys and other crystals with few anions or none in our tests, it missed measured formation enthalpies by 0.05 eV per atom and volumes by 1.5% on average. Its competing phases and elements may have used any of our builds. Put on one zero, their energies agreed within 0.13 meV per atom in nine of ten, but about one magnetic run in fifty ended in another state."}, "notes": ["A learned potential took the relaxation's first steps, and DFT finished it. No distortion of lower symmetry was looked for, except any that an order of spins or orbitals brings, so the crystal may be unstable against one.", "The hull is built from a list of measured and predicted phases of these elements, in the same method. Most of those were relaxed by a learned potential and then loosely by DFT, which in a few left the potential's cell as it was.", "In our tests the cohesive energies of 22 transition metals missed by 0.4 eV per atom on average, and a compound carries its elements' errors in proportion.", "The states at the Fermi level are averaged over about 0.1 eV.", "A label such as Ga1 counts that element's sites, in the structure's order.", "The formation energy is relative to double hcp La, fcc Ag and α-Ga."], "structure": {"cell": {"a": 4.367, "c": 10.843}, "sites": [["La", "2a", 0, 0, 0], ["Ag", "2a", 0, 0, 0.3637], ["Ga", "2a", 0, 0, 0.5974], ["Ga", "4b", 0, 0.5, 0.2367]], "relaxed_in": "r²SCAN", "before_relaxation": {"source": "a calculated one from the Alexandria database", "space_group": "I4mm", "cell": {"a": 4.407, "c": 10.914}, "sites": [["La", "2a", 0, 0, 0], ["Ag", "2a", 0, 0, 0.3656], ["Ga", "2a", 0, 0, 0.5979], ["Ga", "4b", 0, 0.5, 0.2374]]}}, "values": {"formation_energy_eV_per_atom": -0.538, "energy_above_hull_meV_per_atom": 33, "cohesive_energy_eV_per_atom": 3.6, "band_gap_eV": 0.0, "states_at_fermi_level_per_eV_per_atom": 0.31, "unenhanced_sommerfeld_coefficient_mJ_per_K2_per_mol_of_atoms": 0.74, "density_g_per_cm3": 7.32, "volume_Å3_per_atom": 20.68, "magnetic_order": "none", "dimensions_of_bonding": 3, "is_polar": true, "nearest_neighbours_Å": {"Ag–Ga": 2.53, "La–Ga": 3.26}, "neighbours": {"La": "12 Ga (4 at 3.26, 4 at 3.37 and 4 at 3.59 Å) and 4 Ag at 3.42 Å", "Ag": "5 Ga (1 at 2.53 and 4 at 2.58 Å) and 4 La at 3.42 Å", "Ga1": "1 Ag at 2.53 Å, 4 Ga at 2.66 Å and 4 La at 3.26 Å", "Ga2": "2 Ag at 2.58 Å, 6 Ga (2 at 2.66 and 4 at 3.09 Å) and 4 La (2 at 3.37 and 2 at 3.59 Å) [distorted cuboctahedron]"}, "lowest_mixture_of_other_formulas": [{"formula": "La3Ga8", "space_group": "Immm", "share_of_atoms": 0.44, "formation_energy_eV_per_atom": -0.727, "structure_is_from": "Alexandria"}, {"formula": "La2AgGa7", "space_group": "P-4m2", "share_of_atoms": 0.4, "formation_energy_eV_per_atom": -0.569, "structure_is_from": "OQMD"}, {"formula": "Ag", "share_of_atoms": 0.16}], "energy_above_that_mixture_meV_per_atom": 10}, "notes_on_the_results": {"notes": ["The crystal lies 33 meV per atom above another structure of this formula, one built by analogy with a form of SmAgGa₃, in space group I-4m2. That structure has a formation energy of −0.572 eV per atom and 20.4 Å³ per atom, and is listed with 5 atoms in its primitive cell. On its own mesh of k-points, that structure's gap is zero in r²SCAN.", "The relaxed crystal is itself among the listed phases, one built by analogy with a form of LaCuGa₃.", "No lower state came from starting with parallel or opposed spins."]}, "run_times": {"relaxation_and_ground_state": ["The learned potential PET-MAD, first guess at the structure, which DFT may not use (5 atoms): 11 s on 4 vCPUs (AMD EPYC).", "r²SCAN single point, 8 runs: from 6 s (5 atoms, 288 k-points, light settings) to 20 s (10 atoms, 144 k-points, spin-polarised, light settings) on 4 vCPUs, summing to 93 s.", "r²SCAN single point (10 atoms, 144 k-points, spin-polarised, light settings): 9 s on 16 vCPUs (AMD EPYC).", "r²SCAN relaxation, 2 runs (5 atoms): 19 s (400 k-points, 7 steps) and 24 s (864 k-points, 5 steps) on 4 vCPUs.", "r²SCAN single point with band energies (5 atoms, 512 k-points, bands at 184 k-points): 18 s on 4 vCPUs (Intel Xeon).", "Together these used 13 vCPU-minutes."]}}